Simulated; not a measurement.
{"formula": "Ba2SeCl2", "space_group": "P-3m1", "property": "spin–orbit splittings at the band edges", "method": {"name": "r²SCAN with spin–orbit coupling", "program": "dft", "known_error": "In our tests on 11 semiconductors with no atom heavier than tellurium, r²SCAN's split-off energies were typically 5% under the measured ones (in Carrier and Wei, arXiv:cond-mat/0403409), while its gaps are usually too narrow, and its spin splittings have had only one test against measurement (Sakano et al., arXiv:1205.3005)."}, "notes": ["The bands, and so the gap, were made self-consistent with spin–orbit coupling, with no atom moved.", "The crystal has an inversion, which with time reversal keeps every level twofold, so no band's spins are split.", "The remaining notes are on the crystal's structure and ground state.", "The gap in r²SCAN+rVV10 is typically 20 to 30% too narrow, by our tests."], "values": {"r²SCAN_gap_without_the_coupling_eV": 3.74, "r²SCAN_gap_with_the_coupling_eV": 3.63, "valence_top_at": "Γ", "conduction_bottom_at": "M", "valence_split_off_energy_eV": 0.32, "valence_spin_splitting_meV": 0, "valence_spin_splitting_coefficient_α_eV_Å": 0, "conduction_spin_splitting_meV": 0, "conduction_spin_splitting_coefficient_α_eV_Å": 0}, "structure": {"cell": {"a": 4.918, "c": 8.041}, "sites": [["Ba", "2d", "1/3", "2/3", 0.2254], ["Se", "1a", 0, 0, 0], ["Cl", "2d", "1/3", "2/3", 0.6278]], "relaxed_in": "r²SCAN+rVV10", "starting_structure": "a calculated one, made by putting other elements into a structure from the Materials Project or the Crystallography Open Database and relaxing it with the learned potential PET-OMat"}, "ground_state": {"method": "r²SCAN+rVV10", "program": "dft", "energy_above_hull_meV_per_atom": 36, "magnetic_order": "none"}, "notes_on_the_results": {"notes": ["Without the coupling, the valence edge at Γ has three levels within 110 meV. With it, the second pair of levels there lies 76 meV lower than the first, and the third 369 meV lower. That fits one threefold level which the crystal field has split, with a split-off energy of 318 meV, though the levels' orbitals weren't examined.", "Without the coupling, the conduction edge isn't a threefold level that lies clear of the other bands, so it gets no split-off energy."]}, "run_times": {"this_property": ["r²SCAN single point, 2 runs (5 atoms): 6 s (75 k-points) and 10 s (288 k-points) on 4 vCPUs (Intel Xeon).", "r²SCAN single point with band energies, 3 runs (5 atoms, 75 k-points): from 6 s (bands at 68 k-points) to 9 s (bands at 41 k-points) on 4 vCPUs (Intel Xeon), summing to 21 s.", "r²SCAN+SOC single point with band energies (5 atoms, 75 k-points, with a search for the band edges over many further k-points): 5 s on 16 vCPUs (Intel Xeon).", "Together these used 3.8 vCPU-minutes."]}}